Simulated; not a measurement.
{"formula": "Sc4Ni3Cu", "space_group": "P4/mmm", "property": "optical response and colour of a metal", "method": {"name": "r²SCAN", "program": "dft", "known_error": "In our tests on 21 metals, its reflectance near 633 nm missed the measured one by 4 percentage points in the median, but by 19 to 28 in copper, TiN and AuAl₂, and in an earlier test by 38 in VN."}, "notes": ["The spectrum is that of independent particles, without local fields or spin–orbit coupling. The free electrons' damping isn't calculated, but taken as 0.1 eV. The transitions between bands are smeared by 0.1 eV, and their lifetimes, which would smooth peaks and dips, are left out.", "A reflectance is a flat surface's at normal incidence, and the colour is that of its mirror reflection in daylight. They and ε are means over polarisations. The film is free-standing and has that mean ε, and the sunlight is AM1.5G. The sphere is far smaller than the wavelength, and a value for a range is a mean over photon energy. The dip is the lowest clear local minimum from 390 to 750 nm, and its place is only rough.", "The lowest plasmon is taken as the first energy at which ε₁ rises through zero with an ε₂ under 2, or under 5 if that zero is sharp. The strongest peak of energy loss can lie far higher. Over 8 eV ε₁ often grazes zero, so the plasmon can be many eV wide, and another zero could have counted. Its energy hasn't been tested against measurement."], "structure": {"cell": {"a": 3.173, "c": 12.645}, "sites": [["Sc", "2g", 0, 0, 0.1227], ["Sc", "2g", 0, 0, 0.3686], ["Ni", "1c", 0.5, 0.5, 0], ["Ni", "2h", 0.5, 0.5, 0.2447], ["Cu", "1d", 0.5, 0.5, 0.5]], "relaxed_in": "r²SCAN", "starting_structure": "a calculated one from the Alexandria database"}, "values": {"unscreened_plasma_energy_of_free_electrons_eV": 5.48, "least_unscreened_plasma_energy_over_polarisations_eV": 3.94, "polarisation_of_plasmon_and_onset": "across c", "lowest_plasmon_eV": 13.36, "interband_onset_eV": null, "reflectance_percent": {"450 nm": 34, "550 nm": 31, "633 nm": 38, "650 nm": 41}, "permittivity_at_633_nm": {"ε1": -0.96, "ε2": 5.8}, "dip_in_reflectance": {"wavelength_nm": 560, "reflectance_percent": 31}, "interband_ε2": {"0.5 eV": 48, "0.75 eV": 26, "1 eV": 17, "1.25 eV": 9.1, "1.5 eV": 6.2, "2 eV": 5.6, "3 eV": 10, "5 eV": 9.0}, "plasmonic_quality_−ε1/ε2_at_633_nm": 0.16, "colour_CIELAB": {"L*": 64, "a*": 5, "b*": -2, "C*": 5}, "sunlight_absorbed_by_an_opaque_piece_percent": 40, "daylight_through_a_10_nm_film_percent": 51, "width_of_hyperbolic_range_eV": 0.0, "absorption_of_a_small_sphere_in_water_um2_per_um3": {"400 to 700 nm": 22, "700 to 1350 nm": 8.7}, "mean_interband_ε2_from_800_to_2500_nm": 18}, "ground_state": {"method": "r²SCAN", "program": "dft", "energy_above_hull_meV_per_atom": 0, "magnetic_order": "none"}, "notes_on_the_results": {"notes": ["The free electrons' plasma energy is 5.48 eV (6.1 across c and 3.9 along c). The plasmon is given for light polarised across c, where the crystal conducts best. That polarisation's ε₁ first rises through zero at 1.98 eV, but with an ε₂ of 6.0 that is too damped to count as a plasmon. The lowest zero that is sharp, or has little loss, is the plasmon at 13.36 eV.", "Up to 8 eV, the mean ε₂ of the transitions between bands has a local peak of 13 at 3.7 eV. For light polarised across c, the ε₂ of the transitions between bands is already over 1 at 0.3 eV, the lowest energy that is looked at, so no onset is given. A clear window, in which it stays under 1 just above the plasmon, is looked for only where the plasmon lies under 5 eV.", "At 633 nm, depending on the polarisation, it reflects 35% across c and 44% along c, a contrast of 9 points.", "Between 0.5 and 5 eV, a small sphere of it in water absorbs with its most prominent peak at 1.82 eV, where its cross-section for each volume is 35 μm² per μm³ and ε is −2.7 + 5.2i for the polarisation that absorbs most. By 5 eV that cross-section has risen further, to 59. The sphere's plasmon needs ε₁ near −3.5 and a small ε₂.", "From 3.99 eV to 4.29 eV, ε₁ is negative for one polarisation and positive for another, and that is the widest of several such stretches. But to count as hyperbolic it has to be larger in size than ε₂ in both, and no such range is 0.05 eV wide. Within that stretch it comes nearest at 4.11 eV, where ε is 0.70 + 12i across c and −0.68 + 11i along c."]}, "run_times": {"this_property": ["r²SCAN single point with independent-particle optics (8 atoms, 484 k-points, 242-point k-mesh for the optics, 136 bands, k·p interpolation between the k-points): 92 s on 4 vCPUs (AMD EPYC)."]}}